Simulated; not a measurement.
{"material": "amorphous Ti₀.₆Si₀.₄O₂ on InGaAs₂", "family": "amorphous insulators on silicon, germanium and other cubic channels", "design": {"channel": "InGaAs2", "host": "Ti", "guest": "Si", "share": 0.4, "nitrogen": 0}, "what": "one periodic stack of amorphous Ti₀.₆Si₀.₄O₂ and InGaAs₂(001), with two interfaces", "formula": "Ga24In24Ti30As40O112Si20", "method": "A stack is periodic, with two abrupt interfaces on InGaAs₂(001), and has no native oxide, interlayer, hydrogen or fixed charge. Both of the channel's faces end in Ga and In. The insulator has just enough extra anions to take the electrons of the faces' cut bonds. The channel is an unstrained, ordered cell of eight atoms, and not a random alloy. The insulator was melted and quenched between the faces by the learned potential PET-MAD, with every mass set to 25 u, under restraints that keep the channel whole, its back bonds free of anions, the anions apart and the film unpolarised. Then r²SCAN relaxed it for up to about eight steps at one k-point, with the channel's inner planes held, and lined up the two sides by the potentials at their atoms. The insulator's edges are medians over 6 cells of the glass alone, which PET-MAD quenched and r²SCAN relaxed. They are from PBE0 with 1/ε∞ of exact exchange, in one snapshot of PET-MAD's zero-point and 300 K vibrations. The channel's edges are HSE06's at r²SCAN's lattice, with the valence edge raised as spin–orbit coupling raises r²SCAN's. The code is our DFT code, but for the channel's lattice and spin–orbit shift and the glass's ε∞, which are VASP's.", "check_against_measurements": {"summary": "This method failed its check, against internal photoemission from one group on 12 channels and photoemission from seven groups on silicon. Between channels, a change in the insulator's conduction edge over the channel's valence edge was 0.68 eV off (root mean square), where 0.5 was allowed and predicting no change gives 0.70. A change of insulator was 0.69 eV off for electrons, against 0.64, and 0.87 for holes, against 0.92. Without silica, both were about twice as far off as predicting no change. Against internal photoemission, the conduction edges of insulators other than silica lay 0.5 eV too low on silicon, on average, and 0.5 eV too high on germanium. Barriers for holes were 0.7 eV too high on average, and Al₂O₃'s and HfO₂'s on silicon 0.9 to 2.3 eV too high. Nine of the alloy channels weren't compared, SiGe among them. The channel's gap, which the barrier for electrons subtracts, is unchecked, as are the density, the permittivity and the bonds.", "properties": {}}, "caveats": ["The potential feels no long-range field, and it sets where the ions near the interface end up, and so the interface's dipole. Melting eight pairs again in r²SCAN moved their mean barriers by up to 0.7 eV, and the standard errors leave that out.", "A stack has a gap if r²SCAN gives it over 0.3 eV at its one k-point. The others are averaged in, and the mean is unsound if they are the majority.", "By our own rule, a cell is partly crystallised if its cations' strongest Bragg peak is over half a perfect crystal's. Glassy ones have 0.15 to 0.4 of it, and some lie between.", "The hybrid's gaps of these glasses can miss those of real films by about 2 eV either way. Silica's is 9.9 eV against a measured 8.9 (Afanas'ev and Stesmans, 2000)."], "this_stack": {"electron_barrier_ev": 2.237, "hole_barrier_ev": 3.361, "r2scan_gap_at_one_k_point_ev": 1.321}, "mean_of_all_stacks": {"electron_barrier_ev": 2.17, "hole_barrier_ev": 3.428, "percent_with_a_gap": 100.0}, "partly_crystallised": false, "strongest_bragg_peak_of_the_cations": 0.189, "mean_atom_of_the_channel_faces": {"bonds_to_insulator_anions": 2.312, "bonds_to_insulator_cations": 0.188, "bonds_along_the_face": 0.125, "share_with_under_four_bonds": 0.062}, "largest_force_left_ev_angstrom": 0.251, "quench_ps": 13.8, "structure_from_learned_potential": {"lattice_angstrom": [[11.782, 0.0, 0.0], [0.0, 11.782, 0.0], [0.0, 0.0, 34.465]], "sites_fractional": [["Ga", 0.0104, 0.0169, 0.4113], ["In", 0.2854, 0.294, 0.4277], ["Ga", 0.9666, 0.5002, 0.4256], ["In", 0.2454, 0.825, 0.4425], ["Ga", 0.5031, 0.0007, 0.413], ["In", 0.7591, 0.2453, 0.4414], ["Ga", 0.5047, 0.5044, 0.4143], ["In", 0.728, 0.7373, 0.4395], ["As", 0.1141, 0.388, 0.3885], ["As", 0.3842, 0.1425, 0.3794], ["As", 0.1252, 0.8721, 0.3805], ["As", 0.3842, 0.6524, 0.3866], ["As", 0.6181, 0.3553, 0.3836], ["As", 0.8742, 0.1433, 0.3832], ["As", 0.6303, 0.8679, 0.3839], ["As", 0.8727, 0.641, 0.3857], ["Ga", 0.004, 0.2574, 0.3424], ["In", 0.254, 0.0054, 0.3402], ["Ga", 0.9998, 0.7482, 0.3415], ["In", 0.2591, 0.5143, 0.3442], ["Ga", 0.5045, 0.254, 0.338], ["In", 0.754, 0.0042, 0.3413], ["Ga", 0.5018, 0.7493, 0.3407], ["In", 0.7461, 0.4971, 0.3436], ["As", 0.1151, 0.125, 0.2991], ["As", 0.385, 0.375, 0.2991], ["As", 0.1151, 0.625, 0.2991], ["As", 0.385, 0.875, 0.2991], ["As", 0.6151, 0.125, 0.2991], ["As", 0.885, 0.375, 0.2991], ["As", 0.6151, 0.625, 0.2991], ["As", 0.885, 0.875, 0.2991], ["Ga", 0.0, 0.0, 0.2564], ["In", 0.25, 0.25, 0.2564], ["Ga", 0.0, 0.5, 0.2564], ["In", 0.25, 0.75, 0.2564], ["Ga", 0.5, 0.0, 0.2564], ["In", 0.75, 0.25, 0.2564], ["Ga", 0.5, 0.5, 0.2564], ["In", 0.75, 0.75, 0.2564], ["As", 0.1151, 0.375, 0.2137], ["As", 0.385, 0.125, 0.2137], ["As", 0.1151, 0.875, 0.2137], ["As", 0.385, 0.625, 0.2137], ["As", 0.6151, 0.375, 0.2137], ["As", 0.885, 0.125, 0.2137], ["As", 0.6151, 0.875, 0.2137], ["As", 0.885, 0.625, 0.2137], ["Ga", 0.0, 0.25, 0.1709], ["In", 0.25, 0.0, 0.1709], ["Ga", 0.0, 0.75, 0.1709], ["In", 0.25, 0.5, 0.1709], ["Ga", 0.5, 0.25, 0.1709], ["In", 0.75, 0.0, 0.1709], ["Ga", 0.5, 0.75, 0.1709], ["In", 0.75, 0.5, 0.1709], ["As", 0.1151, 0.125, 0.1282], ["As", 0.385, 0.375, 0.1282], ["As", 0.1151, 0.625, 0.1282], ["As", 0.385, 0.875, 0.1282], ["As", 0.6151, 0.125, 0.1282], ["As", 0.885, 0.375, 0.1282], ["As", 0.6151, 0.625, 0.1282], ["As", 0.885, 0.875, 0.1282], ["Ga", 0.0094, 0.9952, 0.0873], ["In", 0.2473, 0.2479, 0.0859], ["Ga", 0.9988, 0.5058, 0.0841], ["In", 0.2574, 0.7383, 0.0838], ["Ga", 0.5035, 0.9953, 0.0882], ["In", 0.7492, 0.2498, 0.0866], ["Ga", 0.5005, 0.5016, 0.086], ["In", 0.7541, 0.7402, 0.0833], ["As", 0.1196, 0.3798, 0.0425], ["As", 0.3805, 0.1093, 0.0474], ["As", 0.1271, 0.8794, 0.0445], ["As", 0.4026, 0.6246, 0.0405], ["As", 0.6228, 0.3809, 0.0443], ["As", 0.8896, 0.1208, 0.046], ["As", 0.5996, 0.8628, 0.0445], ["As", 0.89, 0.6244, 0.0356], ["Ga", 0.964, 0.2838, 0.0111], ["In", 0.2926, 0.9633, 0.9972], ["Ga", 0.9966, 0.7844, 0.9999], ["In", 0.281, 0.4818, 0.0015], ["Ga", 0.489, 0.253, 0.0143], ["In", 0.7609, 0.9738, 0.013], ["Ga", 0.4824, 0.793, 0.9853], ["In", 0.7626, 0.4811, 0.9928], ["O", 0.0813, 0.2492, 0.6102], ["O", 0.214, 0.4611, 0.8096], ["O", 0.928, 0.8938, 0.6955], ["Ti", 0.397, 0.036, 0.481], ["O", 0.0885, 0.7848, 0.48], ["Ti", 0.8732, 0.9653, 0.6479], ["O", 0.9225, 0.5203, 0.7892], ["O", 0.5257, 0.1543, 0.5827], ["O", 0.9348, 0.1998, 0.8785], ["Si", 0.7543, 0.712, 0.8698], ["Ti", 0.8909, 0.6195, 0.5308], ["O", 0.9766, 0.0682, 0.817], ["O", 0.8315, 0.6157, 0.8499], ["Si", 0.9512, 0.2031, 0.6101], ["O", 0.8943, 0.4961, 0.5624], ["Si", 0.5354, 0.826, 0.739], ["O", 0.0854, 0.7861, 0.9548], ["O", 0.4572, 0.5825, 0.5054], ["O", 0.3056, 0.232, 0.6247], ["O", 0.4334, 0.9953, 0.5291], ["O", 0.014, 0.5518, 0.4741], ["O", 0.5288, 0.181, 0.9668], ["O", 0.739, 0.9804, 0.6793], ["O", 0.8179, 0.775, 0.9068], ["O", 0.5222, 0.9131, 0.7006], ["O", 0.846, 0.3872, 0.8428], ["O", 0.809, 0.9275, 0.6], ["O", 0.4071, 0.4615, 0.8523], ["O", 0.0855, 0.1299, 0.5086], ["Si", 0.2735, 0.1287, 0.8701], ["Ti", 0.0709, 0.8618, 0.6763], ["O", 0.2331, 0.5062, 0.5097], ["O", 0.8703, 0.8642, 0.9823], ["Ti", 0.5426, 0.0112, 0.5653], ["O", 0.7214, 0.267, 0.8885], ["Ti", 0.3272, 0.3625, 0.8214], ["Si", 0.9322, 0.6498, 0.6666], ["O", 0.4025, 0.9132, 0.4443], ["O", 0.2575, 0.5969, 0.8856], ["O", 0.1841, 0.9555, 0.6923], ["O", 0.8989, 0.9197, 0.7686], ["O", 0.6251, 0.7503, 0.6452], ["Ti", 0.7118, 0.6762, 0.611], ["O", 0.9391, 0.935, 0.4498], ["O", 0.9199, 0.1525, 0.5675], ["Ti", 0.1763, 0.0963, 0.7148], ["O", 0.2041, 0.5798, 0.9606], ["O", 0.0542, 0.0788, 0.7459], ["O", 0.3331, 0.1568, 0.9126], ["O", 0.6954, 0.2969, 0.7639], ["O", 0.312, 0.4027, 0.9182], ["O", 0.8121, 0.7211, 0.562], ["O", 0.9192, 0.1098, 0.6426], ["Ti", 0.8673, 0.4589, 0.6123], ["O", 0.377, 0.3333, 0.9869], ["Ti", 0.1548, 0.8361, 0.8353], ["Si", 0.9035, 0.5083, 0.8361], ["O", 0.3088, 0.1482, 0.7343], ["Ti", 0.7987, 0.8804, 0.5525], ["Si", 0.3643, 0.5097, 0.8939], ["O", 0.2314, 0.9748, 0.4812], ["O", 0.8512, 0.7196, 0.6384], ["O", 0.7809, 0.1801, 0.8228], ["O", 0.1929, 0.0083, 0.9534], ["Si", 0.402, 0.6488, 0.6902], ["O", 0.8665, 0.3097, 0.6176], ["O", 0.5117, 0.3085, 0.902], ["O", 0.5137, 0.1154, 0.6632], ["O", 0.3929, 0.3126, 0.7774], ["Si", 0.5116, 0.4094, 0.6803], ["O", 0.9708, 0.5269, 0.6466], ["Ti", 0.9568, 0.0463, 0.8679], ["Si", 0.4147, 0.2347, 0.7397], ["O", 0.0241, 0.9097, 0.6318], ["O", 0.213, 0.8195, 0.8968], ["O", 0.4654, 0.5366, 0.6744], ["O", 0.8706, 0.3503, 0.9792], ["O", 0.0762, 0.4859, 0.721], ["O", 0.3942, 0.7471, 0.6565], ["Ti", 0.43, 0.9264, 0.8256], ["O", 0.97, 0.9904, 0.9257], ["O", 0.4733, 0.8766, 0.7759], ["Ti", 0.1576, 0.5625, 0.844], ["O", 0.1171, 0.1151, 0.4327], ["O", 0.5653, 0.2362, 0.8314], ["O", 0.3088, 0.8383, 0.8289], ["Si", 0.7185, 0.468, 0.4686], ["O", 0.7142, 0.0517, 0.7479], ["Ti", 0.1467, 0.5363, 0.6794], ["Ti", 0.123, 0.9371, 0.9157], ["O", 0.8046, 0.9925, 0.8796], ["O", 0.8482, 0.1615, 0.4859], ["O", 0.2918, 0.1754, 0.4753], ["Ti", 0.7853, 0.9217, 0.7332], ["Ti", 0.6267, 0.0924, 0.7011], ["O", 0.504, 0.9248, 0.606], ["Si", 0.0113, 0.9924, 0.7801], ["Si", 0.1842, 0.2753, 0.6412], ["Si", 0.8271, 0.2603, 0.8584], ["O", 0.3587, 0.0575, 0.8424], ["O", 0.7072, 0.9945, 0.9532], ["O", 0.2717, 0.6068, 0.6977], ["O", 0.7323, 0.5271, 0.6215], ["Si", 0.5949, 0.2276, 0.8771], ["O", 0.5235, 0.3501, 0.6377], ["O", 0.1172, 0.9104, 0.7902], ["O", 0.9315, 0.9283, 0.5231], ["O", 0.523, 0.8861, 0.8662], ["O", 0.5828, 0.0925, 0.8918], ["O", 0.3771, 0.4539, 0.4496], ["O", 0.0375, 0.658, 0.5404], ["Si", 0.5903, 0.6131, 0.9281], ["O", 0.8837, 0.626, 0.7097], ["O", 0.8469, 0.3871, 0.7178], ["O", 0.467, 0.9485, 0.9662], ["O", 0.6301, 0.7604, 0.4901], ["O", 0.1882, 0.4122, 0.651], ["O", 0.6063, 0.6715, 0.5691], ["O", 0.6421, 0.6497, 0.8864], ["O", 0.6637, 0.5127, 0.9468], ["Ti", 0.462, 0.2127, 0.6274], ["O", 0.258, 0.2511, 0.8484], ["Si", 0.7217, 0.3297, 0.72], ["O", 0.7095, 0.2177, 0.692], ["Ti", 0.1258, 0.6232, 0.4986], ["O", 0.0658, 0.6961, 0.6719], ["Ti", 0.395, 0.2819, 0.9338], ["O", 0.1548, 0.0626, 0.8787], ["O", 0.6372, 0.5585, 0.4434], ["Ti", 0.5093, 0.8478, 0.6516], ["O", 0.3246, 0.7859, 0.9748], ["O", 0.458, 0.5743, 0.9197], ["O", 0.8672, 0.7464, 0.4864], ["O", 0.6071, 0.0197, 0.8133], ["O", 0.6746, 0.8157, 0.7424], ["O", 0.8351, 0.4288, 0.4452], ["O", 0.2706, 0.665, 0.4692], ["O", 0.424, 0.325, 0.7034], ["O", 0.6754, 0.9596, 0.5404], ["O", 0.1472, 0.2045, 0.6794], ["Ti", 0.5632, 0.0492, 0.9436], ["Ti", 0.8368, 0.9128, 0.9289], ["O", 0.0234, 0.5079, 0.8592], ["O", 0.6311, 0.4207, 0.7028], ["O", 0.033, 0.8962, 0.8642], ["Si", 0.3409, 0.548, 0.4839], ["Si", 0.9644, 0.8451, 0.4833], ["Ti", 0.6596, 0.9479, 0.8537], ["Ti", 0.9289, 0.5016, 0.7379], ["Ti", 0.9384, 0.1002, 0.5192], ["Si", 0.1736, 0.0981, 0.4747], ["O", 0.5853, 0.7225, 0.9565], ["O", 0.7235, 0.8108, 0.8392], ["O", 0.6595, 0.349, 0.477], ["O", 0.7413, 0.5518, 0.5064], ["Ti", 0.6559, 0.1703, 0.7928], ["O", 0.1206, 0.6914, 0.8216], ["O", 0.5234, 0.0894, 0.4579], ["O", 0.5299, 0.1584, 0.743], ["Ti", 0.22, 0.7163, 0.9407], ["Ti", 0.5982, 0.6416, 0.5181], ["O", 0.4734, 0.7061, 0.7255]]}, "structure_after_r2scan": {"lattice_angstrom": [[11.782, 0.0, 0.0], [0.0, 11.782, 0.0], [0.0, 0.0, 34.465]], "sites_fractional": [["Ga", 0.0103, 0.0274, 0.4123], ["In", 0.2783, 0.2936, 0.4262], ["Ga", 0.9554, 0.4991, 0.4285], ["In", 0.2455, 0.8326, 0.4439], ["Ga", 0.5037, 0.0079, 0.4098], ["In", 0.709, 0.2232, 0.4448], ["Ga", 0.4992, 0.506, 0.4152], ["In", 0.7217, 0.7372, 0.4396], ["As", 0.1066, 0.3915, 0.3901], ["As", 0.3789, 0.1449, 0.3781], ["As", 0.1162, 0.8724, 0.3829], ["As", 0.3826, 0.6559, 0.387], ["As", 0.6105, 0.3547, 0.3845], ["As", 0.8661, 0.1486, 0.3863], ["As", 0.6296, 0.8686, 0.3838], ["As", 0.8681, 0.6406, 0.3869], ["Ga", 0.9997, 0.2556, 0.3434], ["In", 0.2487, 0.001, 0.341], ["Ga", 0.9968, 0.747, 0.3417], ["In", 0.2565, 0.5141, 0.3452], ["Ga", 0.5023, 0.2532, 0.3373], ["In", 0.7577, 0.0063, 0.342], ["Ga", 0.5014, 0.7498, 0.3406], ["In", 0.745, 0.4952, 0.344], ["As", 0.1151, 0.125, 0.2991], ["As", 0.385, 0.375, 0.2991], ["As", 0.1151, 0.625, 0.2991], ["As", 0.385, 0.875, 0.2991], ["As", 0.6151, 0.125, 0.2991], ["As", 0.885, 0.375, 0.2991], ["As", 0.6151, 0.625, 0.2991], ["As", 0.885, 0.875, 0.2991], ["Ga", 0.0, 0.0, 0.2564], ["In", 0.25, 0.25, 0.2564], ["Ga", 0.0, 0.5, 0.2564], ["In", 0.25, 0.75, 0.2564], ["Ga", 0.5, 0.0, 0.2564], ["In", 0.75, 0.25, 0.2564], ["Ga", 0.5, 0.5, 0.2564], ["In", 0.75, 0.75, 0.2564], ["As", 0.1151, 0.375, 0.2137], ["As", 0.385, 0.125, 0.2137], ["As", 0.1151, 0.875, 0.2137], ["As", 0.385, 0.625, 0.2137], ["As", 0.6151, 0.375, 0.2137], ["As", 0.885, 0.125, 0.2137], ["As", 0.6151, 0.875, 0.2137], ["As", 0.885, 0.625, 0.2137], ["Ga", 0.0, 0.25, 0.1709], ["In", 0.25, 0.0, 0.1709], ["Ga", 0.0, 0.75, 0.1709], ["In", 0.25, 0.5, 0.1709], ["Ga", 0.5, 0.25, 0.1709], ["In", 0.75, 0.0, 0.1709], ["Ga", 0.5, 0.75, 0.1709], ["In", 0.75, 0.5, 0.1709], ["As", 0.1151, 0.125, 0.1282], ["As", 0.385, 0.375, 0.1282], ["As", 0.1151, 0.625, 0.1282], ["As", 0.385, 0.875, 0.1282], ["As", 0.6151, 0.125, 0.1282], ["As", 0.885, 0.375, 0.1282], ["As", 0.6151, 0.625, 0.1282], ["As", 0.885, 0.875, 0.1282], ["Ga", 0.0084, 0.9961, 0.0868], ["In", 0.248, 0.2473, 0.0856], ["Ga", 0.9994, 0.5052, 0.0836], ["In", 0.2569, 0.7387, 0.0835], ["Ga", 0.5031, 0.9949, 0.0875], ["In", 0.7504, 0.2482, 0.0863], ["Ga", 0.5016, 0.4998, 0.0853], ["In", 0.7543, 0.7403, 0.0833], ["As", 0.1219, 0.3803, 0.0419], ["As", 0.3789, 0.1074, 0.0463], ["As", 0.1258, 0.8789, 0.044], ["As", 0.4013, 0.6227, 0.0397], ["As", 0.62, 0.3758, 0.0437], ["As", 0.8902, 0.1204, 0.0447], ["As", 0.5985, 0.8589, 0.0441], ["As", 0.8888, 0.6232, 0.0354], ["Ga", 0.9647, 0.2853, 0.011], ["In", 0.2903, 0.9604, 0.9962], ["Ga", 0.9935, 0.7845, 0.9999], ["In", 0.283, 0.4768, 0.9991], ["Ga", 0.4866, 0.2493, 0.0121], ["In", 0.7579, 0.9734, 0.0128], ["Ga", 0.4779, 0.7823, 0.9857], ["In", 0.7582, 0.4798, 0.9936], ["O", 0.0673, 0.2392, 0.6079], ["O", 0.2162, 0.4485, 0.8031], ["O", 0.9199, 0.8871, 0.6908], ["Ti", 0.4025, 0.0459, 0.4788], ["O", 0.0827, 0.7869, 0.4806], ["Ti", 0.8601, 0.9459, 0.6413], ["O", 0.9082, 0.4994, 0.7895], ["O", 0.5197, 0.1501, 0.5787], ["O", 0.9304, 0.1934, 0.8752], ["Si", 0.764, 0.6995, 0.8715], ["Ti", 0.8946, 0.6007, 0.5293], ["O", 0.9684, 0.051, 0.8156], ["O", 0.8548, 0.612, 0.8538], ["Si", 0.9381, 0.1903, 0.6041], ["O", 0.9042, 0.4798, 0.5603], ["Si", 0.5235, 0.8262, 0.7347], ["O", 0.0829, 0.7825, 0.9545], ["O", 0.45, 0.5831, 0.506], ["O", 0.2928, 0.223, 0.6229], ["O", 0.4352, 0.9934, 0.5256], ["O", 0.9917, 0.559, 0.4785], ["O", 0.5233, 0.1727, 0.9647], ["O", 0.7286, 0.9687, 0.6745], ["O", 0.8184, 0.7675, 0.9091], ["O", 0.5105, 0.9082, 0.6953], ["O", 0.8283, 0.3893, 0.8507], ["O", 0.786, 0.8933, 0.5969], ["O", 0.4066, 0.4413, 0.8479], ["O", 0.0775, 0.1439, 0.5031], ["Si", 0.2591, 0.1176, 0.868], ["Ti", 0.0595, 0.8496, 0.671], ["O", 0.2239, 0.5088, 0.5076], ["O", 0.8677, 0.8639, 0.9827], ["Ti", 0.5438, 0.007, 0.562], ["O", 0.7147, 0.2343, 0.8852], ["Ti", 0.3242, 0.3466, 0.8163], ["Si", 0.9214, 0.6345, 0.6664], ["O", 0.4022, 0.926, 0.4426], ["O", 0.2557, 0.5801, 0.8792], ["O", 0.1724, 0.9437, 0.6869], ["O", 0.8946, 0.9092, 0.7642], ["O", 0.6184, 0.7398, 0.6437], ["Ti", 0.7106, 0.6742, 0.608], ["O", 0.9605, 0.9715, 0.4611], ["O", 0.9135, 0.1446, 0.5608], ["Ti", 0.1692, 0.0829, 0.7107], ["O", 0.2053, 0.5722, 0.9574], ["O", 0.0559, 0.0657, 0.7456], ["O", 0.3231, 0.1475, 0.9097], ["O", 0.6774, 0.2904, 0.7578], ["O", 0.3126, 0.393, 0.9149], ["O", 0.8123, 0.7037, 0.5591], ["O", 0.9038, 0.0906, 0.6345], ["Ti", 0.8592, 0.4459, 0.6092], ["O", 0.3759, 0.328, 0.9839], ["Ti", 0.1447, 0.816, 0.8349], ["Si", 0.9033, 0.4949, 0.837], ["O", 0.3053, 0.134, 0.7276], ["Ti", 0.7897, 0.8626, 0.5464], ["Si", 0.3636, 0.4964, 0.8885], ["O", 0.2314, 0.9805, 0.4819], ["O", 0.844, 0.7104, 0.639], ["O", 0.7892, 0.1937, 0.8152], ["O", 0.1917, 0.9999, 0.9512], ["Si", 0.392, 0.6432, 0.6874], ["O", 0.852, 0.296, 0.6134], ["O", 0.5063, 0.2866, 0.8971], ["O", 0.5068, 0.1127, 0.6577], ["O", 0.3926, 0.2897, 0.7739], ["Si", 0.5051, 0.4028, 0.6762], ["O", 0.9561, 0.5117, 0.6462], ["Ti", 0.9595, 0.0415, 0.8671], ["Si", 0.4127, 0.2183, 0.7346], ["O", 0.0118, 0.8915, 0.6259], ["O", 0.2096, 0.8096, 0.8955], ["O", 0.4559, 0.5296, 0.6735], ["O", 0.8695, 0.3526, 0.9803], ["O", 0.068, 0.4774, 0.7208], ["O", 0.3853, 0.7375, 0.6524], ["Ti", 0.4082, 0.903, 0.8223], ["O", 0.9661, 0.985, 0.9253], ["O", 0.4626, 0.8813, 0.7716], ["Ti", 0.1559, 0.5446, 0.8389], ["O", 0.1307, 0.1181, 0.4293], ["O", 0.5639, 0.2074, 0.8271], ["O", 0.3001, 0.8009, 0.8259], ["Si", 0.7124, 0.4647, 0.4682], ["O", 0.7192, 0.0519, 0.7416], ["Ti", 0.1375, 0.5256, 0.6786], ["Ti", 0.1167, 0.925, 0.9158], ["O", 0.801, 0.9826, 0.8791], ["O", 0.8236, 0.1549, 0.4846], ["O", 0.2943, 0.1801, 0.4752], ["Ti", 0.7796, 0.9164, 0.7289], ["Ti", 0.6206, 0.0846, 0.6946], ["O", 0.5036, 0.9175, 0.602], ["Si", 0.0069, 0.9776, 0.7783], ["Si", 0.1699, 0.2646, 0.6389], ["Si", 0.8209, 0.2542, 0.8563], ["O", 0.333, 0.0302, 0.8418], ["O", 0.7031, 0.9918, 0.9532], ["O", 0.262, 0.6005, 0.6957], ["O", 0.7278, 0.5225, 0.6154], ["Si", 0.5873, 0.2011, 0.8732], ["O", 0.5103, 0.3473, 0.6329], ["O", 0.1098, 0.8932, 0.79], ["O", 0.9317, 0.9243, 0.5285], ["O", 0.5163, 0.8697, 0.8573], ["O", 0.5707, 0.0683, 0.8893], ["O", 0.3706, 0.4581, 0.4491], ["O", 0.0387, 0.6554, 0.5415], ["Si", 0.5849, 0.6042, 0.9265], ["O", 0.8746, 0.6127, 0.7101], ["O", 0.8415, 0.3742, 0.7153], ["O", 0.4644, 0.9402, 0.9673], ["O", 0.6268, 0.7592, 0.491], ["O", 0.1747, 0.4012, 0.6498], ["O", 0.6016, 0.6751, 0.5672], ["O", 0.6543, 0.6309, 0.8869], ["O", 0.6448, 0.5054, 0.9508], ["Ti", 0.451, 0.2087, 0.6224], ["O", 0.2525, 0.2369, 0.844], ["Si", 0.7136, 0.3216, 0.7145], ["O", 0.7031, 0.2108, 0.6861], ["Ti", 0.119, 0.6276, 0.4988], ["O", 0.0545, 0.682, 0.671], ["Ti", 0.3913, 0.2703, 0.9306], ["O", 0.136, 0.0621, 0.8791], ["O", 0.6311, 0.5597, 0.4446], ["Ti", 0.5024, 0.8368, 0.6469], ["O", 0.3186, 0.7804, 0.9746], ["O", 0.4564, 0.5653, 0.9133], ["O", 0.856, 0.7704, 0.4855], ["O", 0.6467, 0.006, 0.8089], ["O", 0.6623, 0.8168, 0.739], ["O", 0.8259, 0.4243, 0.4453], ["O", 0.2669, 0.6715, 0.4699], ["O", 0.424, 0.3148, 0.7004], ["O", 0.676, 0.9592, 0.5362], ["O", 0.1317, 0.1935, 0.6772], ["Ti", 0.5574, 0.039, 0.9426], ["Ti", 0.8317, 0.91, 0.928], ["O", 0.0294, 0.4749, 0.8549], ["O", 0.6289, 0.4157, 0.6959], ["O", 0.0307, 0.8847, 0.8643], ["Si", 0.3347, 0.5519, 0.4832], ["Si", 0.9647, 0.8556, 0.4867], ["Ti", 0.6608, 0.9292, 0.8506], ["Ti", 0.92, 0.4876, 0.7377], ["Ti", 0.9316, 0.0943, 0.5114], ["Si", 0.1746, 0.1031, 0.4735], ["O", 0.5725, 0.7203, 0.9514], ["O", 0.7295, 0.7931, 0.8396], ["O", 0.6434, 0.3527, 0.4788], ["O", 0.7409, 0.5481, 0.5059], ["Ti", 0.6637, 0.1601, 0.7878], ["O", 0.0995, 0.6745, 0.8214], ["O", 0.535, 0.099, 0.4553], ["O", 0.5256, 0.1385, 0.7372], ["Ti", 0.2181, 0.7118, 0.9402], ["Ti", 0.5945, 0.6373, 0.5172], ["O", 0.4608, 0.7052, 0.7226]]}, "definitions": "The barrier for holes is the channel's valence edge less the insulator's, and that for electrons is the insulator's conduction edge less the channel's. By our own rule, the glass's valence edge passes over one filled level for every 20 anions, which in oxides usually puts it 0.2 to 0.7 eV under the highest, and with nitrogen can put it further. Its conduction edge passes over up to as many empty levels that are spread over fewer than ten atoms.", "run_times": ["r²SCAN and HSE06 on the channel's crystal in our DFT code (8 atoms): 279 s on 16 vCPUs (AMD EPYC).", "melt, quench and vibrations of the glass with PET-MAD, 6 runs (105 atoms): 3,016 to 3,149 s each on 4 vCPUs (AMD EPYC).", "r²SCAN relaxation of the glass in our DFT code, 6 runs (105 atoms): 225 to 812 s each on 16 vCPUs (AMD EPYC, Intel Xeon).", "levels of the glass in our DFT code, once with HSE06 and twice with dielectric-dependent PBE0, 6 runs (105 atoms): 251 to 456 s each on 16 vCPUs (AMD EPYC, Intel Xeon).", "melt and quench of the insulator on the channel with PET-MAD, 10 runs (250 atoms): 1,207 to 1,949 s each on 16 vCPUs (AMD EPYC).", "r²SCAN relaxation of the stack in our DFT code, 10 runs (250 atoms): 204 to 811 s each on 16 vCPUs (AMD EPYC, Intel Xeon)."]}